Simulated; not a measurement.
{"formula": "BaPd2SnSb", "space_group": "P2_1/m", "property": "Bader charges", "method": {"name": "r²SCAN, with Bader's analysis of the density", "program": "our DFT code", "known_error": "In our tests on over 100 crystals, our DFT code's and VASP's mean charges of an element differed by 0.01 e in the median, and by about 0.3 e at most, in perchlorates, where our DFT code's match a calculation with all the electrons."}, "notes": ["Sites are numbered by element in the order of the structure's list, and are given only where an element's atoms differ by 0.05 e or more.", "A Bader charge is not an oxidation state: in a salt it's usually smaller, and in an alloy it also counts how the atoms share the space.", "Our own script averages the atoms' charges, and gives any maximum of the density on a bond between two like atoms of a non-metal or metalloid to those atoms.", "Electrons between the atoms, as in an electride, count as an atom's unless the density has a maximum there.", "The values leave out spin–orbit coupling."], "values": {"mean_charges_e": {"Ba": 1.28, "Pd": -0.68, "Sn": 0.19, "Sb": -0.1}, "charges_of_unlike_sites_e": {"Pd1": -0.85, "Pd2": -0.52}, "mean_basin_volumes_Å3": {"Ba": 25.9, "Pd": 22.7, "Sn": 24.2, "Sb": 26.3}}, "structure": {"cell": {"a": 4.73, "b": 4.713, "c": 10.936, "beta": 90.69}, "sites": [["Ba", "2e", 0.2449, 0.25, 0.243], ["Pd", "2e", 0.2538, 0.25, 0.6275], ["Pd", "2e", 0.7823, 0.25, 0.0008], ["Sn", "2e", 0.7507, 0.25, 0.5001], ["Sb", "2e", 0.2695, 0.25, 0.8777]], "relaxed_in": "r²SCAN", "starting_structure": "a calculated one from the Open Quantum Materials Database"}, "ground_state": {"method": "r²SCAN", "program": "our DFT code", "energy_above_hull_meV_per_atom": 0, "magnetic_order": "none"}, "run_times": {"this_property": ["Our DFT code, r²SCAN single point with Bader charges (10 atoms, 384 k-points): 19 s on 16 vCPUs (AMD EPYC)."]}}